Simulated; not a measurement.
{"formula": "Ta3Ni20B6", "space_group": "Fm-3m", "property": "orbital make-up of the electronic states", "method": {"name": "r²SCAN, with Löwdin's projections of the states", "program": "our DFT code", "known_error": "In our tests on 61 crystals, our DFT code and VASP agreed within 0.05 eV on a centre and 1 point on a share nine times in ten, but another choice of orbitals often changes a share by 10 to 60% of itself, and typically moves a centre by 0.1 eV, or by 0.3 for an early metal's d and 0.7 for a metal's p."}, "notes": ["Our DFT code projects the states on free atoms' orbitals, made orthogonal by Löwdin's method, and our own script averages over energy, so counts and shares are approximate.", "A shell's centre is the mean energy of the middle 80% of its filled states, over all its element's atoms, and its marks are the means around their 10% and 90% points. Its count includes its share of the bonds, so a formally empty shell has one too.", "Energies are from the Fermi level, and states are counted down to −12 eV, or −17 for Ta 5d and B 2p. A shell may have gaps between its marks, so its centre is a mean and needn't be a level. Weight in a distant band can pull a mark far out, and the centre too.", "Densities of states are of both spins, and are converged to about 5%, except beside narrow peaks and in dips. Those at the Fermi level are averaged over about 0.1 eV, so beside a steep edge they take in its tail.", "The rest of the states lies in shells that aren't named, such as most elements' outer s, or in no orbital, as between the atoms. Most metals' empty p shells aren't projected on, so their neighbours' counts and shares take in part of that weight.", "These states are calculated without spin–orbit coupling, which would split Ta 5d."], "structure": {"cell": {"a": 10.493}, "sites": [["Ta", "4a", 0, 0, 0], ["Ta", "8c", 0.25, 0.25, 0.25], ["Ni", "32f", 0.3842, 0.3842, 0.3842], ["Ni", "48h", 0, 0.1717, 0.1717], ["B", "24e", 0.2673, 0, 0]], "relaxed_in": "r²SCAN", "starting_structure": "a calculated one from the Materials Project"}, "values": {"filled_shells": {"Ta 5d": {"electrons_per_atom": 4.0, "centre_eV": -3.47, "lower_mark_eV": -6.1, "upper_mark_eV": -1.0}, "Ni 3d": {"electrons_per_atom": 8.8, "centre_eV": -2.39, "lower_mark_eV": -4.5, "upper_mark_eV": -0.8}, "B 2p": {"electrons_per_atom": 2.8, "centre_eV": -4.84, "lower_mark_eV": -6.9, "upper_mark_eV": -2.0}}, "states_at_the_fermi_level_per_eV_per_atom": 0.63, "mean_states_per_eV_per_atom_in_ranges_from_the_fermi_level": {"−1.5 to 0 eV": 1.35, "−0.3 to 0 eV": 0.74, "0 to 0.3 eV": 0.4, "0 to 1.5 eV": 0.43}, "shares_at_the_fermi_level_percent": {"Ni 3d": 72, "B 2p": 10, "Ta 5d": 9, "the rest": 10}, "states_at_the_fermi_level_per_eV_per_atom_of_its_element": {"Ta 5d": 0.54, "Ni 3d": 0.66, "B 2p": 0.29}}, "ground_state": {"method": "r²SCAN", "program": "our DFT code", "energy_above_hull_meV_per_atom": 0, "magnetic_order": "none"}, "notes_on_the_results": {"notes": ["Within 1.5 eV of the Fermi level the density of states, per eV and atom and averaged over about 0.1 eV, is highest (2.23) at −1.35 eV. It stays above half of that from −1.98 to −0.58 eV, which reaches beyond those 1.5 eV. Within 1.5 eV of the Fermi level it is lowest (0.16) at +0.80 eV."]}, "run_times": {"this_property": ["Our DFT code, r²SCAN single point with density of states (29 atoms, 6×6×6 k-mesh, 11×11×11 k-mesh for the density of states): 35 s on 16 vCPUs (AMD EPYC)."]}}